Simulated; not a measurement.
{"series": "Capture at the (+2/+1) level of Ti_Hf in monoclinic HfO₂, alone and with a neighbouring defect", "what_changes": "the neighbour", "about": "These values are gathered from the members' own records, and the series may have further members that aren't given here. A pair of members is compared in the methods that have both. The methods disagree on it if two put it in opposite orders, each by more than any stated margin, and it's otherwise too close to tell if one is within that margin. Signs are counted likewise. A percentage is null where the mean size is within the margin. Agreement between methods doesn't show that they're right.", "quantities": [{"quantity": "the level above the valence band, in eV", "methods_and_checks": ["DFT, in supercells of 120 to 224 sites, with the screened hybrid HSE06, r²SCAN with 1/ε∞ of exact exchange (DD-r²SCAN), the middle-range hybrid HISS and plain r²SCAN. Each has its own band edges and its own curves, along the line between the two charges' minima. A small v is a vacancy. HSE06's levels passed their lab check, missing 55 measured ones, mostly in Si, Ge and GaN, by 0.13 eV on average (10% of the gap), while HISS's and r²SCAN's failed it. HSE06's differences within a host missed by 0.14 eV, nearly their own mean size, its only three in oxides were about 0.4 eV too shallow, and no gate oxide or silicon nitride was checked."], "members": [{"member": "Ti_Hf–v_O", "note": "It lies on site 2 of O's 2 kinds (3 Hf at a mean 2.08 Å in the crystal).", "HSE06": 3.09, "DD-r²SCAN": 3.4, "HISS": 3.28, "r²SCAN": 2.53}, {"member": "Ti_Hf–Li_i", "note": "Its own record has further notes. It's outside the gap in r²SCAN. The search for starts, in HSE06 or r²SCAN, met a state well under its own lowest Ti_Hf–Li_i(+2), at this charge or another, in which the host had rearranged further or another defect had formed. That state wasn't taken as a start.", "HSE06": 0.27, "DD-r²SCAN": 0.74, "HISS": 0.74, "r²SCAN": -0.33}, {"member": "Ti_Hf–N_i", "note": "Its own record has further notes.", "HSE06": 1.91, "DD-r²SCAN": 2.4, "HISS": 2.54, "r²SCAN": 1.07}, {"member": "Si_Hf–Ti_Hf", "note": "Its own record has further notes. It's outside the gap in r²SCAN. The search for starts, in HSE06 or r²SCAN, met a state well under its own lowest Si_Hf–Ti_Hf(+2), at this charge or another, in which the host had rearranged further or another defect had formed. That state wasn't taken as a start. The search for starts, in HSE06 or r²SCAN, met a state well under its own lowest Si_Hf–Ti_Hf(+1), at this charge or another, in which the host had rearranged further or another defect had formed. That state wasn't taken as a start.", "HSE06": 0.32, "DD-r²SCAN": 0.83, "HISS": 0.9, "r²SCAN": -0.28}, {"member": "Sc_Hf–Ti_Hf", "note": "Its own record has further notes. The search for starts, in HSE06 or r²SCAN, met a state well under its own lowest Sc_Hf–Ti_Hf(+2), at this charge or another, in which the host had rearranged further or another defect had formed. That state wasn't taken as a start. The search for starts, in HSE06 or r²SCAN, met a state well under its own lowest Sc_Hf–Ti_Hf(+1), at this charge or another, in which the host had rearranged further or another defect had formed. That state wasn't taken as a start.", "DD-r²SCAN": 0.79}, {"member": "Lu_Hf–Ti_Hf", "note": "Its own record has further notes."}]}, {"quantity": "the mean of the two charges' relaxation energies, in eV", "methods_and_checks": ["DFT, in supercells of 120 to 224 sites, with the screened hybrid HSE06, r²SCAN with 1/ε∞ of exact exchange (DD-r²SCAN), the middle-range hybrid HISS and plain r²SCAN. Each has its own band edges and its own curves, along the line between the two charges' minima. A small v is a vacancy. These missed their lab check: 20 in HSE06, mostly in GaN, were too large by 0.17 eV on average (53% of their mean), as an offset and not a factor, though changes within a host were good to 28%."], "members": [{"member": "Ti_Hf–v_O", "note": "It lies on site 2 of O's 2 kinds (3 Hf at a mean 2.08 Å in the crystal).", "HSE06": 1.04, "HISS": 1.16, "r²SCAN": 0.91}, {"member": "Ti_Hf–Li_i", "note": "Its own record has further notes. HSE06's, DD-r²SCAN's and r²SCAN's rest on an extended curve.", "HSE06": 1.14, "DD-r²SCAN": 1.28, "HISS": 1.37}, {"member": "Ti_Hf–N_i", "note": "Its own record has further notes. r²SCAN's rests on an extended curve.", "HSE06": 2.05, "DD-r²SCAN": 2.13, "HISS": 2.24, "r²SCAN": 1.86}, {"member": "Si_Hf–Ti_Hf", "note": "Its own record has further notes. HSE06's, DD-r²SCAN's, HISS's and r²SCAN's rest on an extended curve.", "HSE06": 1.47, "DD-r²SCAN": 1.61, "HISS": 1.76, "r²SCAN": 0.81}, {"member": "Sc_Hf–Ti_Hf", "note": "Its own record has further notes. HSE06's and DD-r²SCAN's rest on an extended curve.", "HSE06": 1.22, "DD-r²SCAN": 1.32}, {"member": "Lu_Hf–Ti_Hf", "note": "Its own record has further notes. HSE06's, DD-r²SCAN's and HISS's rest on an extended curve."}]}, {"quantity": "the classical barrier to capturing a hole, in eV, where the level is in the gap and the curves give one under 2.5", "methods_and_checks": ["DFT, in supercells of 120 to 224 sites, with the screened hybrid HSE06, r²SCAN with 1/ε∞ of exact exchange (DD-r²SCAN), the middle-range hybrid HISS and plain r²SCAN. Each has its own band edges and its own curves, along the line between the two charges' minima. A small v is a vacancy. These missed their lab check: half of 16 in HSE06 were 0.12 to 2.3 eV where the measured activation energy is under 0.09, so a high one doesn't show that the real capture is slow."], "members": [{"member": "Ti_Hf–v_O", "note": "It lies on site 2 of O's 2 kinds (3 Hf at a mean 2.08 Å in the crystal)."}, {"member": "Ti_Hf–Li_i", "note": "Its own record has further notes. DD-r²SCAN's rests on an extended curve.", "DD-r²SCAN": 0.05, "HISS": 0.07}, {"member": "Ti_Hf–N_i", "note": "Its own record has further notes. HSE06's and r²SCAN's rest on an extended curve.", "HSE06": 0.0, "DD-r²SCAN": 0.07, "HISS": 0.07, "r²SCAN": 0.07}, {"member": "Si_Hf–Ti_Hf", "note": "Its own record has further notes. HSE06's and DD-r²SCAN's rest on an extended curve."}, {"member": "Sc_Hf–Ti_Hf", "note": "Its own record has further notes. HSE06's and DD-r²SCAN's rest on an extended curve.", "DD-r²SCAN": 0.07}, {"member": "Lu_Hf–Ti_Hf", "note": "Its own record has further notes. HSE06's and DD-r²SCAN's rest on an extended curve."}]}]}